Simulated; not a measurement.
{"formula": "Y4Rh", "space_group": "I4/m", "property": "a calculation that gave no result", "of": {"calculation": "magnetocrystalline anisotropy", "settings": {"functional": "r2SCAN", "self-consistent": false}}, "method": {"name": "magnetocrystalline anisotropy, for the crystal as relaxed in r²SCAN", "program": "dft"}, "caution": "The crystal's structure or ground state is in some doubt; see the notes after the results.", "structure": {"cell": {"a": 8.873, "c": 3.57}, "sites": [["Y", "8h", 0.2435, 0.4274, 0], ["Rh", "2a", 0, 0, 0]], "relaxed_in": "r²SCAN", "starting_structure": "a calculated one from the Alexandria database"}, "ground_state": {"method": "r²SCAN", "program": "dft", "energy_above_hull_meV_per_atom": 70, "magnetic_order": "antiferromagnetic"}, "notes_on_the_results": {"notes": ["The anisotropy is not settled, since the spins' response to spin–orbit coupling could not be solved.", "The remaining notes are on the crystal's structure and ground state.", "Another structure of this formula, one built by analogy with a form of Nd₄Rh, in space group Pm, lies 43 meV per atom below the crystal.", "DFT often gives a metal weak moments that the real one lacks, so this one's may not be real."]}, "run_times": {"this_calculation": ["r²SCAN single point with force-theorem magnetic anisotropy, stopped by an error, 2 runs (10 atoms, 162 k-points, spin-polarised): 30 to 91 s each on 16 vCPUs (AMD EPYC)."]}}